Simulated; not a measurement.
{"formula": "La2MgRh3As4", "space_group": "P-4m2", "property": "relaxed structure and formation energy", "method": {"name": "r²SCAN", "program": "dft", "known_error": "On compounds other than oxides and halides in our tests, it missed measured formation enthalpies by 0.06 eV per atom and volumes by 1.6% on average. Its competing phases and elements may have used any of our builds. Put on one zero, their energies agreed within 0.13 meV per atom in nine of ten, but about one magnetic run in fifty ended in another state."}, "notes": ["A learned potential took the relaxation's first steps, and DFT finished it. No distortion of lower symmetry was looked for, except any that an order of spins or orbitals brings, so the crystal may be unstable against one.", "The hull is built from a list of measured and predicted phases of these elements, in the same method. Most of those were relaxed by a learned potential and then loosely by DFT, which in a few left the potential's cell as it was.", "In our tests the cohesive energies of 22 transition metals missed by 0.4 eV per atom on average, and a compound carries its elements' errors in proportion.", "The states at the Fermi level are averaged over about 0.1 eV.", "A label such as Rh1 counts that element's sites, in the structure's order.", "Our list of phases has no other structure of this formula, so none was compared."], "values": {"formation_energy_eV_per_atom": -1.052, "energy_above_hull_meV_per_atom": 74, "cohesive_energy_eV_per_atom": 4.79, "band_gap_eV": 0.0, "states_at_fermi_level_per_eV_per_atom": 0.37, "unenhanced_sommerfeld_coefficient_mJ_per_K2_per_mol_of_atoms": 0.88, "density_g_per_cm3": 7.79, "volume_Å3_per_atom": 19.4, "magnetic_order": "none", "dimensions_of_bonding": 3, "is_polar": false, "nearest_neighbours_Å": {"Rh–As": 2.46, "Mg–As": 2.64, "La–As": 3.26}, "neighbours": {"La": "8 As (4 at 3.26 and 4 at 3.30 Å), 7 Rh (4 at 3.32, 2 at 3.48 and 1 at 3.58 Å) and 2 Mg at 3.48 Å", "Mg": "4 As at 2.64 Å, 4 Rh at 3.07 Å and 4 La at 3.48 Å [MgAs₄ tetrahedron]", "Rh1": "4 As at 2.64 Å, 4 Mg at 3.07 Å and 4 La at 3.48 Å [RhAs₄ tetrahedron]", "Rh2": "5 As (4 at 2.46 and 1 at 2.49 Å) and 5 La (4 at 3.32 and 1 at 3.58 Å) [distorted RhAs₅ square pyramid]", "As1 and As2": "4 Rh at 2.46 Å and 4 La at 3.26 Å", "As3": "3 Rh (1 at 2.49 and 2 at 2.64 Å), 2 Mg at 2.64 Å and 4 La at 3.30 Å"}, "shortest_distances_of_other_pairs_Å": {"Rh–Rh": 3.84}, "lowest_mixture_of_other_formulas": [{"formula": "Mg4Rh7As6", "space_group": "Im-3m", "share_of_atoms": 0.425, "formation_energy_eV_per_atom": -0.699, "structure_is_from": "the Materials Project"}, {"formula": "LaAs", "space_group": "Fm-3m", "share_of_atoms": 0.3, "formation_energy_eV_per_atom": -1.838, "structure_is_from": "the Materials Project"}, {"formula": "LaRh3As2", "space_group": "C2/m", "share_of_atoms": 0.15, "formation_energy_eV_per_atom": -0.96, "structure_is_from": "Alexandria"}, {"formula": "LaRh2As2", "space_group": "P4/nmm", "share_of_atoms": 0.125, "formation_energy_eV_per_atom": -1.066, "structure_is_from": "the Materials Project"}], "energy_above_that_mixture_meV_per_atom": 74}, "structure": {"cell": {"a": 4.338, "c": 10.309}, "sites": [["La", "2g", 0, 0.5, 0.2646], ["Mg", "1a", 0, 0, 0], ["Rh", "1b", 0.5, 0.5, 0], ["Rh", "2g", 0, 0.5, 0.6122], ["As", "1c", 0.5, 0.5, 0.5], ["As", "1d", 0, 0, 0.5], ["As", "2g", 0, 0.5, 0.8541]], "relaxed_in": "r²SCAN", "before_relaxation": {"source": "a calculated one from the Alexandria database", "space_group": "P-4m2", "cell": {"a": 4.335, "c": 10.474}, "sites": [["La", "2g", 0, 0.5, 0.264], ["Mg", "1a", 0, 0, 0], ["Rh", "1b", 0.5, 0.5, 0], ["Rh", "2g", 0, 0.5, 0.616], ["As", "1c", 0.5, 0.5, 0.5], ["As", "1d", 0, 0, 0.5], ["As", "2g", 0, 0.5, 0.8537]]}}, "notes_on_the_results": {"notes": ["Through its 8 As, La shares faces with 4 La and 5 Rh, edges with 4 La, 2 Mg and 2 Rh, and corners with 4 La, 4 Mg and 8 Rh. Through its 4 As, Mg shares edges with 4 La and 4 Rh, and corners with 8 La, 4 Mg (Mg–As–Mg 111°) and 4 Rh. Through its 4 As, Rh1 shares edges with 4 La and 4 Mg, and corners with 8 La and 8 Rh (Rh–As–Rh 111 to 125°). Through its 5 As, Rh2 shares faces with 5 La, edges with 4 Rh, and corners with 4 La, 2 Mg and 6 Rh (Rh–As–Rh 124 to 125°).", "The formation energy is relative to double hcp La, hcp Mg, fcc Rh and black As (not its usual form).", "No lower state came from starting with parallel or opposed spins."]}, "run_times": {"relaxation_and_ground_state": ["The learned potential PET-MAD, first guess at the structure, which DFT may not use (10 atoms): 16 s on 4 vCPUs (AMD EPYC).", "r²SCAN single point, 9 runs (10 atoms): from 8 s (192 k-points, light settings) to 31 s (192 k-points, spin-polarised, light settings) on 4 vCPUs (AMD EPYC), summing to 2.3 min.", "r²SCAN single point, 3 runs (20 atoms, spin-polarised, light settings): from 20 s (98 k-points) to 25 s (128 k-points) on 16 vCPUs (AMD EPYC), summing to 67 s.", "r²SCAN relaxation (10 atoms, 196 k-points, 5 steps): 25 s on 4 vCPUs (AMD EPYC).", "r²SCAN single point with band energies (10 atoms, 256 k-points, bands at 115 k-points): 11 s on 16 vCPUs (AMD EPYC).", "Together these used 33 vCPU-minutes."]}}